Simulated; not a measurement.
{"formula": "FeTi3Sn2(PO4)6", "space_group": "P1", "property": "electronic permittivity and Born charges", "method": {"name": "HSE06 perturbation theory, with the ions held, on the structure from r²SCAN+U (U = 2.5 eV on Fe and 1.4 eV on Ti), in its magnetic order", "program": "dft", "known_error": "In our tests of HSE06 on 15 magnetic insulators, beside four in which it gave no value or didn't finish, the electronic permittivity was typically 6% from the measured one, and no crystal's mean error was much over 10%, except in two compounds of Eu, whose values were 20 and 51% too high."}, "notes": ["The indices and the reflectance, at normal incidence, hold well below the gap and above the vibrations, and the polarisability is by Clausius and Mossotti's relation. A single permittivity is a mean over directions, and the single index and the reflectance follow from the mean electronic permittivity. The principal indices are listed lowest first, and the birefringence is their spread.", "Tensors have x along a and y in the plane of a and b, and a Born tensor is that of the atom at its site's listed position, with a row for each direction of the field. An element's sites are numbered in the structure's order.", "The structure's stability wasn't tested in HSE06.", "The values leave out spin–orbit coupling.", "The remaining notes are on the crystal's structure and ground state.", "In our tests on oxides, the gap in r²SCAN with a U missed measured ones by 0.5 eV on average, and was about as often too wide as too narrow.", "r²SCAN+U can choose the wrong magnetic order, or give one to a crystal that really has none.", "With a U, an order of the d orbitals can distort a crystal far more than it really does."], "caution": "Some of these results are doubtful; see the notes after them.", "values": {"electronic_permittivity": 3.47, "refractive_index": 1.86, "principal_refractive_indices": [1.847, 1.85, 1.887], "birefringence": 0.04, "reflectance_below_the_gap": 0.091, "electronic_polarisability_Å3_per_formula_unit": 50.9, "electronic_permittivity_tensor": [[3.41, 0, 0], [0, 3.42, 0], [0, 0, 3.56]], "born_charges_e": [{"site": "Fe", "mean": 2.52, "tensor": [[2.35, 0.18, -0.03], [-0.21, 2.6, 0], [-0.04, 0, 2.6]]}, {"site": "Ti1", "mean": 6.03, "tensor": [[5.86, 0.55, 0], [-0.55, 5.88, 0], [0, 0.03, 6.35]]}, {"site": "Ti2", "mean": 6.09, "tensor": [[5.88, 0.64, -0.02], [-0.63, 5.89, -0.01], [0, 0.01, 6.49]]}, {"site": "Ti3", "mean": 5.31, "tensor": [[5.27, -0.05, 0], [0.03, 5.22, 0], [-0.01, 0, 5.45]]}, {"site": "Sn1", "mean": 2.79, "tensor": [[2.56, 0.05, 0.04], [-0.06, 2.6, 0], [0, 0.01, 3.23]]}, {"site": "Sn2", "mean": 3.15, "tensor": [[2.61, 0.12, -0.01], [-0.11, 2.62, 0], [-0.01, 0, 4.23]]}, {"site": "P1", "mean": 4.36, "tensor": [[4.77, -0.46, -0.28], [0.57, 4.24, 0.24], [0.2, -0.13, 4.08]]}, {"site": "P2", "mean": 4.62, "tensor": [[4.82, -0.39, 1.02], [0.52, 4.86, 0.5], [0.73, -0.42, 4.19]]}, {"site": "P3", "mean": 4.59, "tensor": [[4.83, -0.4, -1.05], [0.44, 4.77, 0.62], [-0.01, 0.86, 4.18]]}, {"site": "P4", "mean": 4.38, "tensor": [[4.38, -0.33, 0.34], [0.69, 4.68, 0.13], [-0.23, -0.13, 4.08]]}, {"site": "P5", "mean": 4.37, "tensor": [[4.45, -0.72, -0.06], [0.25, 4.58, -0.33], [0.01, 0.23, 4.08]]}, {"site": "P6", "mean": 4.64, "tensor": [[4.84, -0.43, 0.04], [0.38, 4.9, -1.11], [-0.75, -0.46, 4.17]]}, {"site": "O1", "mean": -1.84, "tensor": [[-1.62, 0.34, 0.12], [0.32, -1.98, -0.61], [0.11, -0.57, -1.91]]}, {"site": "O2", "mean": -1.85, "tensor": [[-1.58, -0.25, 0.4], [-0.35, -2.07, 0.51], [0.46, 0.38, -1.9]]}, {"site": "O3", "mean": -1.99, "tensor": [[-1.83, 1.25, -0.31], [0.95, -2.46, 0.4], [-0.13, 0.12, -1.69]]}, {"site": "O4", "mean": -2.2, "tensor": [[-2.8, 0, 1.63], [-0.18, -1.1, 0.12], [1.52, 0.01, -2.7]]}, {"site": "O5", "mean": -2.38, "tensor": [[-1.6, 0.99, -0.53], [0.97, -3.45, 1.02], [-0.65, 1.18, -2.09]]}, {"site": "O6", "mean": -2.38, "tensor": [[-2.11, -1.28, -0.61], [-1.3, -2.94, -0.98], [-0.71, -1.18, -2.09]]}, {"site": "O7", "mean": -2.41, "tensor": [[-4.08, -0.29, -1.37], [-0.38, -1.16, -0.19], [-1.55, -0.12, -2.01]]}, {"site": "O8", "mean": -2.31, "tensor": [[-2.09, -1.28, 0], [-1.3, -2.54, 0.04], [-0.17, -0.16, -2.3]]}, {"site": "O9", "mean": -2.01, "tensor": [[-3.32, -0.14, 0.48], [-0.43, -1.05, 0.1], [0.18, 0.06, -1.65]]}, {"site": "O10", "mean": -2.32, "tensor": [[-1.31, 0.86, 0.04], [0.83, -3.33, -0.02], [-0.06, 0.25, -2.32]]}, {"site": "O11", "mean": -2.28, "tensor": [[-3.42, 0.12, 2.0], [0.03, -1.1, 0.06], [1.35, 0, -2.32]]}, {"site": "O12", "mean": -2.21, "tensor": [[-1.47, -0.5, 0.64], [-0.61, -2.44, 1.19], [0.83, 1.32, -2.72]]}, {"site": "O13", "mean": -2.42, "tensor": [[-2.16, 1.45, 0.87], [1.4, -3.07, -1.1], [0.88, -1.29, -2.04]]}, {"site": "O14", "mean": -2.2, "tensor": [[-1.71, 0.76, 0.69], [0.64, -2.19, -1.13], [0.7, -1.38, -2.7]]}, {"site": "O15", "mean": -2.43, "tensor": [[-1.6, -1.07, 0.5], [-1.14, -3.65, 1.28], [0.66, 1.39, -2.04]]}, {"site": "O16", "mean": -1.8, "tensor": [[-2.06, -0.01, -0.52], [-0.1, -1.45, 0.11], [-0.51, 0.21, -1.88]]}, {"site": "O17", "mean": -2.32, "tensor": [[-3.55, 0.46, -0.02], [0.45, -1.08, -0.03], [0.25, -0.07, -2.32]]}, {"site": "O18", "mean": -2.28, "tensor": [[-1.62, 1.01, -1.04], [0.91, -2.91, 1.69], [-0.66, 1.16, -2.31]]}, {"site": "O19", "mean": -2.2, "tensor": [[-1.47, -0.61, -0.73], [-0.78, -2.46, -1.46], [-0.75, -1.31, -2.68]]}, {"site": "O20", "mean": -2.27, "tensor": [[-1.76, -0.99, -0.97], [-1.08, -2.74, -1.73], [-0.67, -1.16, -2.32]]}, {"site": "O21", "mean": -2.2, "tensor": [[-1.61, 0.87, -0.92], [0.69, -2.29, 1.34], [-0.77, 1.31, -2.69]]}, {"site": "O22", "mean": -2.37, "tensor": [[-3.83, 0.29, 1.13], [0.3, -1.21, -0.06], [1.36, -0.02, -2.07]]}, {"site": "O23", "mean": -2.2, "tensor": [[-2.68, -0.09, -1.33], [-0.21, -1.22, -0.05], [-1.53, 0.07, -2.69]]}, {"site": "O24", "mean": -1.99, "tensor": [[-1.34, -0.67, -0.14], [-0.96, -2.96, -0.51], [-0.02, -0.18, -1.68]]}]}, "structure": {"cell": {"a": 8.374, "b": 8.376, "c": 9.143, "alpha": 90.04, "beta": 117.13, "gamma": 119.96}, "sites": [["Fe", "1a", 0, 0, 0], ["Ti", "1a", 0.0244, 0.5127, 0.5374], ["Ti", "1a", 0.6107, 0.3056, 0.9181], ["Ti", "1a", 0.6307, 0.8163, 0.4467], ["Sn", "1a", 0.2641, 0.1332, 0.3976], ["Sn", "1a", 0.3534, 0.6774, 0.029], ["P", "1a", 0.1038, 0.4172, 0.2267], ["P", "1a", 0.1111, 0.2061, 0.733], ["P", "1a", 0.5246, 0.9062, 0.7315], ["P", "1a", 0.5404, 0.1235, 0.2286], ["P", "1a", 0.8099, 0.6882, 0.2271], ["P", "1a", 0.8231, 0.619, 0.732], ["O", "1a", 0.0037, 0.8024, 0.8784], ["O", "1a", 0.0697, 0.2033, 0.8771], ["O", "1a", 0.0732, 0.2189, 0.2056], ["O", "1a", 0.1226, 0.4769, 0.3932], ["O", "1a", 0.1492, 0.3889, 0.6796], ["O", "1a", 0.2884, 0.7614, 0.6778], ["O", "1a", 0.307, 0.1973, 0.7811], ["O", "1a", 0.3255, 0.571, 0.2466], ["O", "1a", 0.3526, 0.134, 0.2082], ["O", "1a", 0.4916, 0.9212, 0.2475], ["O", "1a", 0.5366, 0.8866, 0.5662], ["O", "1a", 0.5582, 0.1425, 0.0705], ["O", "1a", 0.58, 0.1105, 0.7791], ["O", "1a", 0.6529, 0.5133, 0.0686], ["O", "1a", 0.6648, 0.4687, 0.7775], ["O", "1a", 0.6712, 0.8683, 0.8753], ["O", "1a", 0.6763, 0.7564, 0.2475], ["O", "1a", 0.6805, 0.6532, 0.5678], ["O", "1a", 0.7479, 0.2698, 0.3948], ["O", "1a", 0.9143, 0.0292, 0.5682], ["O", "1a", 0.9146, 0.6453, 0.3926], ["O", "1a", 0.9172, 0.5303, 0.6791], ["O", "1a", 0.9271, 0.4163, 0.0689], ["O", "1a", 0.9876, 0.8561, 0.2067]], "relaxed_in": "r²SCAN+U (U = 2.5 eV on Fe and 1.4 eV on Ti)", "starting_structure": "a calculated one from the Materials Project"}, "ground_state": {"method": "r²SCAN+U", "program": "dft", "energy_above_hull_meV_per_atom": 5, "magnetic_order": "ferromagnetic", "kind_of_order_is_decided_in_this_method": false}, "notes_on_the_results": {"notes": ["Where the gap without exact exchange is narrow or closed, as it is here, HSE06's electronic permittivity can be far off.", "The remaining notes are on the crystal's structure and ground state.", "The crystal's structure is within 0.1 Å of space group R3.", "The crystal's relaxation began in space group R3 with 36 atoms in the primitive cell, and didn't keep that symmetry.", "The magnetic order is undecided, since the lowest states are too close to rank with confidence. The spins lie 8.4 Å or more apart and hardly couple, so they would be paramagnetic at all but the lowest temperatures."]}, "run_times": {"this_property": ["HSE06 single point (36 atoms, 3×3×3 k-mesh, spin-polarised): 85 min on 16 vCPUs (Intel Xeon).", "HSE06 DFPT permittivity and Born charges with their ground state (36 atoms, 3×3×3 k-mesh, further k-points of its own for the field's response, spin-polarised): 31 min on 32 vCPUs (Intel Xeon).", "Together these used 39 vCPU-hours."]}}